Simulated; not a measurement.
{"formula": "Mg6Sn2Si", "space_group": "Immm", "property": "spin–orbit splittings at the band edges", "method": {"name": "r²SCAN with spin–orbit coupling", "program": "dft", "known_error": "In our tests on 11 semiconductors with no atom heavier than tellurium, r²SCAN's split-off energies were typically 5% under the measured ones (in Carrier and Wei, arXiv:cond-mat/0403409), while its gaps are usually too narrow, and its spin splittings have had only one test against measurement (Sakano et al., arXiv:1205.3005)."}, "notes": ["The bands, and so the gap, were made self-consistent with spin–orbit coupling, with no atom moved.", "The crystal has an inversion, which with time reversal keeps every level twofold, so no band's spins are split.", "Coordinates of k are in the reciprocal axes of the conventional cell."], "caution": "Some of these results are doubtful; see the notes after them.", "structure": {"cell": {"a": 4.684, "b": 6.629, "c": 14.027}, "sites": [["Mg", "4g", 0, 0.2629, 0], ["Mg", "8l", 0, 0.2428, 0.3399], ["Sn", "4i", 0, 0, 0.1662], ["Si", "2c", 0.5, 0.5, 0]], "relaxed_in": "r²SCAN", "starting_structure": "a calculated one from the Materials Project"}, "values": {"r²SCAN_gap_without_the_coupling_eV": 0.29, "r²SCAN_gap_with_the_coupling_eV": 0.2, "valence_top_at": "Γ", "conduction_bottom_at": "zone-boundary point k = (0, 0, 1)", "valence_split_off_energy_eV": 0.34, "valence_spin_splitting_meV": 0, "valence_spin_splitting_coefficient_α_eV_Å": 0, "conduction_spin_splitting_meV": 0, "conduction_spin_splitting_coefficient_α_eV_Å": 0}, "ground_state": {"method": "r²SCAN", "program": "dft", "energy_above_hull_meV_per_atom": 11, "magnetic_order": "none"}, "notes_on_the_results": {"notes": ["In so narrow a gap the coupling may have inverted the bands, which this calculation doesn't check.", "Without the coupling, the valence edge at Γ has three levels within 84 meV. With it, the second pair of levels there lies 69 meV lower than the first, and the third 381 meV lower. That fits one threefold level which the crystal field has split, with a split-off energy of 341 meV, though the levels' orbitals weren't examined.", "Without the coupling, the conduction edge isn't a threefold level that lies clear of the other bands, so it gets no split-off energy.", "The remaining notes are on the crystal's structure and ground state.", "In r²SCAN, a gap as narrow as this crystal's is often half the real one, or less."]}, "run_times": {"this_property": ["r²SCAN+SOC single point with band energies (9 atoms, 64 k-points, with a search for the band edges over many further k-points): 10 s on 16 vCPUs (AMD EPYC)."]}}